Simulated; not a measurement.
{"formula": "Cs3Bi2Br9", "space_group": "P-3m1", "property": "point defect", "of": {"defect": "Bi vacancy"}, "method": {"name": "r²SCAN+rVV10 supercell at one k-point, searched from several starting structures in PBEsol, corrected for its size, and set against HSE06's band edges", "program": "VASP 6.6.1, with our DFT code for the band edges and the permittivity, and pydefect 0.10.1 for the correction"}, "notes": ["Charges from +3 to −3 were calculated, in a supercell of 56 atoms whose images lie 9.8 Å apart. There, at one mean-value k-point, away from Γ, VASP relaxed 34 defect structures with PBEsol, and then, with r²SCAN+rVV10, the best at each charge that the defect held. A relaxation stops, often at its first step in the second functional, once it is predicted to gain under 4 meV more in the first or 8 meV in the second, and that gain is counted. One that runs out of steps may have up to 50 meV left. The size correction (after Kumagai and Oba) uses a static permittivity taken as 9.5 to 9.7 by axis. In our DFT code's perturbation theory with r²SCAN a polar vibration is too near zero in frequency to fix the permittivity, and that vibration is taken as real and very soft.", "The remaining notes are on the crystal's structure and ground state.", "Without spin–orbit coupling, the gap in r²SCAN+rVV10 of a compound of Pb, Bi or Po can be far wider than the real one, as it is in PbTe and Bi₂Te₃.", "With spin–orbit coupling a gap in r²SCAN+rVV10 is usually too narrow, so it needn't be nearer the real one than the gap without."], "caution": "Some of these results are doubtful; see the notes after them.", "structure": {"cell": {"a": 7.896, "c": 9.798}, "sites": [["Cs", "1a", 0, 0, 0], ["Cs", "2d", "1/3", "2/3", 0.336], ["Bi", "2d", "1/3", "2/3", 0.8068], ["Br", "3e", 0.5, 0, 0], ["Br", "6i", 0.1638, 0.8362, 0.6593]], "relaxed_in": "r²SCAN+rVV10", "starting_structure": "a measured one from the Crystallography Open Database"}, "values": {"stable_charges": null, "transition_levels": null, "formation_energy_with_fermi_level_at_valence_band_top_eV": null, "formation_energy_with_fermi_level_in_mid_gap_eV": null}, "ground_state": {"method": "r²SCAN+rVV10", "program": "our DFT code", "energy_above_hull_meV_per_atom": 0, "magnetic_order": "none"}, "notes_on_the_results": {"notes": ["The band edges are HSE06's, by our DFT code, 3.1 eV apart. Aligned by the mean electrostatic potential, HSE06's valence-band top lies 0.24 eV below r²SCAN+rVV10's, and its conduction-band bottom 0.14 eV above r²SCAN+rVV10's, whose gap is 2.75 eV with the supercell's settings. These values leave out spin–orbit coupling, which narrows the ground state's gap by 0.85 eV. Unless it is said below, a deep level stays put while those edges move, so its depth changes by that edge's shift.", "The defect's levels aren't settled, since at a charge of +1 and −1 the whole cell rearranged. Started from the same rearrangement, the perfect supercell gains nothing that matters in PBEsol, so the rearrangement is the defect's own, and reaches too far for this cell.", "The study goes on without counting those runs of the defect, so none of the numbers below is settled. As the Fermi level rises through the gap, the defect's charge goes from +1 to 0, then −1, then −2, then −3. (+1/0) lies 0.43 eV above the valence-band top and 2.70 eV below the conduction-band bottom. (0/−1) lies 0.97 eV above the valence-band top and 2.16 eV below the conduction-band bottom. (−1/−2) lies 1.36 eV above the valence-band top and 1.77 eV below the conduction-band bottom. (−2/−3) lies 1.78 eV above the valence-band top and 1.35 eV below the conduction-band bottom. At a charge of 0 the hole has a wide orbital made of the band's own states, so that hole's energy is counted from the valence-band top, and moves with it from r²SCAN to HSE06.", "At a charge of −3, its 6 nearest Br (at first 2.73 to 2.96 Å away) move about 0.05 Å outwards. At a charge of −2, with one unpaired electron and 97% of the atoms' spin on two Br, its 6 nearest Br (at first 2.73 to 2.96 Å away) move by up to 0.1 Å outwards and 0.4 Å inwards. At a charge of −1, one Br atom nearby moves 1.0 Å, and then has 1 Br at 2.29 Å, while one other Br atom moves 0.7 Å. At a charge of 0, with one unpaired electron and 42% of the atoms' spin on seven Br, one Br atom nearby moves 3.2 Å, into the empty site, and then has 2 Br at 2.53 to 2.56 Å. At a charge of +1, one Br atom nearby moves 2.3 Å, into the empty site, and then has 4 Br at 2.52 to 2.67 Å.", "Formation energy, not settled: 3.37 eV with the Fermi level in mid-gap (3.74 eV at the valence-band top and −1.11 eV at the conduction-band bottom), under the conditions of growth that favour the defect most, with a chemical potential, counted from the element at 0 K, of −0.36 eV for Bi, in equilibrium with Br₂ gas at 1000 K and 1 bar and solid Cs₃BiBr₆ from OQMD. Under the conditions that favour it least, it costs 0.36 eV more. Where the energy is below zero, the defect would form until it had moved the Fermi level.", "At a charge of −1 the defect can capture an electron from the conduction-band bottom, which frees 1.77 eV. Its luminescence isn't settled, since its levels aren't, so these numbers are only for information. The atoms then move, by 24.2 amu^½ Å in mass-weighted distance, and give 1.57 eV to phonons, so the emission peaks at 0.20 eV. Of that relaxation, 0.18 eV is the correction for the cell's size, mostly for the ions' polarisation beyond it. The motion and its forces are only those within the cell. By the forces that set off that motion, the phonons' mean energy is 28 meV, and so the Huang–Rhys factor is 57. That makes the band 0.49 eV wide at half its height in the cold, and 0.70 eV at 300 K. The two states' parabolas cross 0.01 eV up, which is the classical barrier to capture without light. Any error in HSE06's gap passes into these energies.", "At a charge of +1, −1 and −2 at least one starting structure didn't settle, or rearranged the whole cell, and is left out. At a charge of −1 or above, the vacancy's holes can bond the anions around it in many ways. So further starting structures brought those anions together, or moved one towards the empty site. The most promising new structures, if any, were also relaxed in r²SCAN+rVV10, and count where it finds them clearly lower. A still lower one isn't ruled out.", "These further numbers aren't settled. States at a charge of +1 and −1 aren't counted, since the whole cell rearranged. If they are counted, then by r²SCAN+rVV10's own states, at +1, 0, −1, −2 and −3, (+1/−1) lies 0.39 eV above the valence-band top, and (−1/−3) lies 1.16 eV below the conduction-band bottom. The formation energy in mid-gap is then 2.78 eV, under the conditions of growth that favour the defect most.", "At a charge of +1 it has in effect become Br on Bi's site beside a vacancy of Br. No barrier to that change was calculated, so a plain vacancy may persist, with other levels. Only the nearest neighbours are listed, so longer bonds may be left out.", "Another form of this crystal is 4 meV per atom lower, so this one may be unstable to a distortion that this supercell can't hold."], "on_the_method": {"known_error": "This sort of defect wasn't checked systematically, but donors' levels deeper than 0.1 eV were 0.4 eV from measured ones on average, and anion vacancies' 0.6 eV; formation energies were 0.5 eV off for Schottky and Frenkel pairs, nearly all in halides, and a like calculation of neutral oxygen vacancies was 0.8 eV off."}}, "run_times": {"this_property": ["Our DFT code, r²SCAN single point, 2 runs (14 atoms): 8 s (18 k-points) and 23 s (100 k-points) on 4 vCPUs (AMD EPYC).", "Our DFT code, r²SCAN single point with band energies (14 atoms, 18 k-points, bands at 45 k-points): 11 s on 16 vCPUs (AMD EPYC).", "Our DFT code, r²SCAN single point with band energies (14 atoms, 18 k-points, bands at 15 k-points): 18 s on 4 vCPUs (AMD EPYC).", "Our DFT code, HSE06 single point with band energies (14 atoms, 18 k-points, bands at 2 k-points): 85 s on 16 vCPUs (Intel Xeon).", "Our DFT code, r²SCAN single point with band energies (14 atoms, 36 k-points, bands at 4 k-points): 14 s on 4 vCPUs (Intel Xeon).", "Our DFT code, r²SCAN DFPT Γ-point phonons, permittivity and Born charges with their ground state (14 atoms, 36 k-points, further k-points of its own for the field's response): 56 s on 16 vCPUs (Intel Xeon).", "pydefect, finite-size charge corrections, 39 runs: 1 to 3 s each on 4 vCPUs, summing to 89 s.", "Its runs, timed or not, include those on the perfect crystal, and any on an element, but not those behind its hull of competing phases."]}}